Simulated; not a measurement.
{"formula": "Fe2V2O7", "space_group": "C2/m", "property": "lattice thermal conductivity", "of": {"temperature_K": 600}, "method": {"name": "the phonons' Boltzmann equation with three-phonon, four-phonon and isotope scattering but none by spins, and wave-like tunnelling between branches, on forces from r²SCAN+U", "program": "The DFT code, phono3py 4.13 and FourPhonon 1.3, with our own scripts for the force constants", "known_error": "In our tests near 300 K, some in PBEsol, crystals that were too anharmonic for this method or had imaginary modes came out at 0.3 to 4 times the measured value."}, "notes": ["The crystal is taken as perfectly ordered, and any mixing of its elements on one kind of site, as in a solid solution, would usually lower the conductivity, and greatly if their masses differ widely.", "The forces are those of the antiferromagnetic state that was calculated, at 0 K. Heat that the spins carry is left out, and so is their scattering of phonons. That scattering would lower the lattice's part, above all where the spins are disordered. In our test at 300 K, MnF₂, MnO and MnTe, and NiO and Fe₂O₃ with a U, came out at 0.7 to 1.4 times their measured conductivities, but Cr₂O₃ at 3.4 times.", "An element's sites are numbered in the order in which the structure lists them.", "Wavevectors q are in the reciprocal axes of the conventional cell. After ≡ comes the shortest equivalent one.", "The remaining notes are on the crystal's structure and ground state.", "In our tests on oxides, the gap in r²SCAN with a U missed measured ones by 0.5 eV on average, and was about as often too wide as too narrow.", "r²SCAN+U can choose the wrong magnetic order, or give one to a crystal that really has none."], "caution": "Some of these results are doubtful; see the notes after them.", "values": {"conductivity_W_per_m_K": null}, "structure": {"cell": {"a": 6.408, "b": 8.749, "c": 4.922, "beta": 101.19}, "sites": [["Fe", "4g", 0, 0.3108, 0], ["V", "4i", 0.247, 0, 0.3979], ["O", "2c", 0, 0, 0.5], ["O", "4i", 0.4163, 0, 0.7199], ["O", "8j", 0.2367, 0.1638, 0.2062]], "relaxed_in": "r²SCAN+U (U = 2.5 eV on Fe and 1 eV on V)", "starting_structure": "a calculated one from the Open Quantum Materials Database"}, "ground_state": {"method": "r²SCAN+U", "program": "dft", "energy_above_hull_meV_per_atom": 33, "magnetic_order": "antiferromagnetic"}, "notes_on_the_results": {"notes": ["Those differ slightly, which adds to the error of any difference between the runs, and can by itself fail a check.", "The conductivity isn't settled, since at 600 K the calculated widths of its phonons are on average 23.1% of their frequencies, counting none as over 100%, and we trust this perturbation theory only up to 8%. Without four-phonon scattering, whose calculated rates are unsure once they are so high, the mean width would be 14.5%. The fitted force constants give no imaginary phonon.", "The solution itself came to 1.49 W/(m K), as a mean over directions. That and the figures below may be far off, and count as no values. In our tests, crystals that were too anharmonic mostly came out at 0.4 to 0.9 times their measured conductivities, but CuI at 4 times. The force constants were fitted to the forces in 64 randomly displaced supercells, with Born charges found by perturbation theory with PBEsol+U, on the crystal as relaxed in that, with a U of 3.5 eV on Fe and 2.4 eV on V.", "By direction, the solution came to 1.92 W/(m K) along a, 1.19 along b and 1.42 along c, and its principal values are 1.19, 1.35 and 1.93. The lowest lies along b.", "The heat capacity is 3.09 MJ/(m³ K). In displacements as large as classical thermal motion's, the cubic forces are 22% of the harmonic ones. The strongest bonds set that figure, which says little of a loosely held atom. Over all the modes, most of which carry little heat, the phonons' widths are on average 23.1% of their frequencies, and would be 14.5% without four-phonon scattering. Four-phonon collisions make 36% of the scattering of those that carry the heat.", "Half of the heat is carried by phonons below 133 cm⁻¹, and nine tenths below 785, in a spectrum that reaches 963 and whose widest gap runs from 496 to 623. Half is carried by free paths of over 0.39 nm, in modes that hold 5.8% of the heat capacity. Half is carried by phonons that are faster than 2.6 km/s, and half by those that live longer than 0.17 ps. These medians follow whichever modes still carry the heat, so more scattering can raise them.", "By frequency, in steps of 100 cm⁻¹ from zero, the shares of the heat are 43, 18, 11, 8, 4, 0, 2, 5 and 6%, with 3% above 900. By branch, counted from the lowest at each wavevector, the first 6 carry 12, 17, 14, 3, 2 and 3%, and the other 27 together 49%.", "These are the 8 modes with the largest shares of the heat on this mesh of 770 wavevectors, each with its number of equivalent wavevectors, its frequency, speed and lifetime, and their joint share: branch 3 at q = (0, 0, 1/11), ×2, 41 cm⁻¹, 6.5 km/s, 2.8 ps, 3.0%; branch 2 at q = (0, 1/5, 0), ×2, 22 cm⁻¹, 2.9 km/s, 7.9 ps, 2.3%; branch 3 at q = (0, 1/5, 0), ×2, 42 cm⁻¹, 5.4 km/s, 2.1 ps, 2.0%; branch 2 at q = (0, 0, 1/11), ×2, 21 cm⁻¹, 3.7 km/s, 5.9 ps, 2.0%; branch 2 at q = (1/7, 0, 0), ×2, 25 cm⁻¹, 3.3 km/s, 4.9 ps, 1.8%; branch 3 at q = (0, 1/5, 1/11), ×4, 60 cm⁻¹, 5.8 km/s, 0.73 ps, 1.3%; branch 1 at q = (1/7, 1/5, 1/11), ×4, 30 cm⁻¹, 2.6 km/s, 4.0 ps, 1.2%; branch 2 at q = (0, 1/5, 1/11), ×4, 31 cm⁻¹, 3.2 km/s, 2.0 ps, 1.1%. The modes nearest Γ also stand for the longer waves that the mesh misses, so their shares, and those of the lowest frequencies, depend on the mesh. The four-phonon rates are sampled at random, so the lifetime and share of a mode that is scattered mostly that way can be far off.", "It would be 24% higher without four-phonon scattering, the same with one isotope of each element, and the same by relaxation times, which treat every collision as resisting the flow. Tunnelling between modes gives 68% of it, or 1.0 W/(m K), which is left out of the shares of the heat above. Our own correction for the longest sound waves, which phono3py's mesh samples poorly, gives 3% of the conductivity. In grains of 100 nm, whose walls scatter every phonon, it is 1.48 W/(m K), or 99% as much. That includes 1.0 W/(m K) of tunnelling, which was calculated again with the walls' scattering added to the modes' widths. Of the heat in those grains, tunnelling aside, half is carried below 140 cm⁻¹ and nine tenths below 790, and the lowest three branches carry 41%. With tunnelling, the conductivity within such a grain is 1.90 W/(m K) along a, 1.18 along b and 1.40 along c. Tunnelling isn't calculated again for the mean values without four-phonon scattering and with one isotope of each element, but is held at 1.0 W/(m K).", "By the fitted force constants, the lowest optical mode at Γ is 72 cm⁻¹, with 70% of its kinetic energy on O (46% on O2 and 18% on O1) and 29% on V; and the lowest mode of the waves that double the cell, at q = (1, 0, 1/2) ≡ (0, 1, 1/2), is 45 cm⁻¹, with 54% of its kinetic energy on O (25% on O1 and 21% on O2) and 43% on V. A mode can be low because its atoms are heavy, so these shares needn't show which atom is held most loosely.", "At 600 K its phonons are strongly damped. Heat then also shifts their frequencies, which is left out, and can change the value by a third or more.", "A separate calculation of its harmonic spectrum, by frozen waves, found no imaginary mode at its own wavevectors."]}, "run_times": {"this_property": ["Drawing of randomly displaced supercells: 2 s on 4 vCPUs (AMD EPYC).", "r²SCAN+U single point, 67 runs (spin-polarised): from 52 s (66 atoms, 2×2×2 k-mesh) to 7.5 min (110 atoms, 18 k-points) on 16 vCPUs, summing to 3.0 h.", "r²SCAN+U single point (66 atoms, 2×2×2 k-mesh, spin-polarised): 7.0 min on 32 vCPUs (AMD EPYC).", "PBEsol+U single point, 4 runs (22 atoms, spin-polarised): from 8 s (18 k-points, light settings) to 14 s (45 k-points) on 4 vCPUs (AMD EPYC), summing to 41 s.", "PBEsol+U single point, 2 runs (22 atoms, spin-polarised): 13 s (144 k-points) and 14 s (147 k-points) on 16 vCPUs (AMD EPYC).", "PBEsol+U search for the lowest filling of the orbitals, 2 runs (22 atoms, 12 k-points, spin-polarised, light settings): 11 to 39 s each on 4 vCPUs (AMD EPYC).", "PBEsol+U relaxation, 2 runs (22 atoms, spin-polarised): 10 s (72 k-points, 2 steps) and 16 s (45 k-points, 6 steps) on 16 vCPUs.", "PBEsol+U single point with band energies, 2 runs (22 atoms, 147 k-points, spin-polarised): 14 s (bands at 21 k-points) and 25 s (bands at 147 k-points) on 16 vCPUs (AMD EPYC).", "PBEsol+U DFPT permittivity and Born charges with their ground state (22 atoms, 96 k-points, 384-point k-mesh for the field's response in a reduced basis, spin-polarised): 11 min on 16 vCPUs (AMD EPYC).", "phono3py and FourPhonon, phonon Boltzmann transport with three-phonon scattering and randomly sampled four-phonon processes, after a fit of force constants to given forces (11 atoms, 770 three-phonon q-points): 8.2 min on 16 vCPUs (AMD EPYC).", "Together these used 58 vCPU-hours."]}}